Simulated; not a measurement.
{"formula": "Sn4O(PO4)2", "space_group": "P2_1/c", "property": "band gap", "method": {"name": "HSE06, without phonons or spin–orbit coupling, but for the values that name the coupling", "program": "dft"}, "notes": ["HSE06's band edges were sought on its k-mesh, at points where the ground state's bands lie at or near their edges, and where its own levels pointed to a narrower gap. So a place that symmetry doesn't fix is usually taken from those bands, and is only rough.", "The change that spin–orbit coupling makes to the gap is from HSE06 made self-consistent with it.", "Coordinates of k are in the reciprocal axes of the conventional cell."], "values": {"band_gap_eV": 4.11, "gap_type": "indirect", "valence_top_at": "near k = (0.26, 0, 0.04)", "conduction_bottom_at": "near k = (0, 0.4, 0)", "least_direct_gap_eV": 4.17, "least_direct_gap_at": "near k = (0.37, 0, −0.2)", "band_gap_with_spin_orbit_eV": 4.1, "least_direct_gap_with_spin_orbit_eV": 4.15}, "structure": {"cell": {"a": 7.432, "b": 9.544, "c": 14.729, "beta": 110.93}, "sites": [["Sn", "4e", 0.1021, 0.178, 0.3992], ["Sn", "4e", 0.166, 0.1228, 0.6712], ["Sn", "4e", 0.3455, 0.0222, 0.1187], ["Sn", "4e", 0.3566, 0.6647, 0.9048], ["P", "4e", 0.0718, 0.5735, 0.3375], ["P", "4e", 0.4044, 0.6611, 0.146], ["O", "4e", 0.02, 0.188, 0.2429], ["O", "4e", 0.0832, 0.5159, 0.6447], ["O", "4e", 0.1151, 0.5402, 0.8846], ["O", "4e", 0.1876, 0.6578, 0.4289], ["O", "4e", 0.1934, 0.6101, 0.1239], ["O", "4e", 0.206, 0.0225, 0.8063], ["O", "4e", 0.4214, 0.6831, 0.6697], ["O", "4e", 0.4639, 0.0749, 0.269], ["O", "4e", 0.4638, 0.6265, 0.0582]], "relaxed_in": "r²SCAN", "starting_structure": "a calculated one from the Materials Project"}, "ground_state": {"method": "r²SCAN", "program": "dft", "energy_above_hull_meV_per_atom": 2, "band_gap_eV": 3.55, "band_gap_with_spin_orbit_eV": 3.53, "magnetic_order": "none"}, "notes_on_the_results": {"on_the_method": {"known_error": "In our tests on crystals other than halides to which it gave 4 to 6 eV, HSE06 missed 14 measured band gaps by 0.4 eV on average, nearly always too narrow, and 28 edges of absorption by as much, either way."}}, "run_times": {"this_property": ["HSE06 single point with band energies, 2 runs (60 atoms): 71 s (4 k-points, bands at 3 k-points) and 2.8 min (6 k-points, bands at 11 k-points) on 32 vCPUs (AMD EPYC).", "HSE06+SOC single point with band energies (60 atoms, 4 k-points, bands at 3 k-points): 14 min on 32 vCPUs (Intel Xeon).", "Together these used 9.6 vCPU-hours."]}}